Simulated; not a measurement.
{"formula": "Yb2FeAl3", "space_group": "R-3m", "property": "relaxed structure and formation energy", "method": {"name": "r²SCAN", "program": "our DFT code", "known_error": "On magnetic metals in our tests, it missed measured formation enthalpies by 0.08 eV per atom and volumes by 2% on average. Its competing phases and elements may have used any of our builds. Put on one zero, their energies agreed within 0.13 meV per atom in nine of ten, but about one magnetic run in fifty ended in another state."}, "notes": ["A learned potential took the relaxation's first steps, and DFT finished it. No distortion of lower symmetry was looked for, except any that an order of spins or orbitals brings, so the crystal may be unstable against one.", "The values with spin–orbit coupling rest on a further run, with no atom moved and the spins started along c. All the others leave it out. In our tests on six compounds, our DFT code and VASP differed by 0.01 eV per atom on average in the coupling's effect on the formation energy.", "The hull is built from a list of measured and predicted phases of these elements, in the same method. Most of those were relaxed by a learned potential and then loosely by DFT, which in a few left the potential's cell as it was.", "In our tests the cohesive energies of 22 transition metals missed by 0.4 eV per atom on average, and a compound carries its elements' errors in proportion.", "The states at the Fermi level are averaged over about 0.1 eV.", "The formation energy is relative to fcc Yb, ferromagnetic bcc Fe and fcc Al.", "r²SCAN binds trivalent Yb too weakly, by about 0.6 eV for each Yb atom beyond its usual error, and divalent YbCl₂ by 0.4, in our tests against measurement. It also puts Yb's filled 4f levels too high, which narrows the gap of a compound of divalent Yb or closes it. r²SCAN puts the magnetic metals Cr, Fe and Co too low in energy beside many of their compounds, so one that has been made can seem unstable, most of all where that element is among its competing phases. In our tests, the formation energies of CoSb, Co₂P, Zr₂Co, HfCo₂, FeGe, FeSi and Cr₃Si lay about 0.1 to 0.2 eV per atom above measured ones, but those of Pt's alloys with Cr or Fe (CrPt₃, FePt, FePt₃ and Fe₃Pt) lay about as far below.", "r²SCAN can give a metal moments that are too large, or that the real one lacks, and can choose the wrong order."], "caution": "Some of these results are doubtful; see the notes after them.", "structure": {"cell": {"a": 5.526, "c": 12.956}, "sites": [["Yb", "6c", 0, 0, 0.3756], ["Fe", "3a", 0, 0, 0], ["Al", "9d", 0.5, 0, 0.5]], "relaxed_in": "r²SCAN", "before_relaxation": {"source": "a guess, made by putting other elements into another crystal's structure, and relaxing or resizing it with learned potentials", "space_group": "R-3m", "cell": {"a": 5.491, "c": 12.884}, "sites": [["Yb", "6c", 0, 0, 0.3752], ["Fe", "3a", 0, 0, 0], ["Al", "9d", 0.5, 0, 0.5]]}}, "values": {"formation_energy_eV_per_atom": -0.371, "energy_above_hull_meV_per_atom": 9, "cohesive_energy_eV_per_atom": 3.62, "band_gap_eV": 0.0, "states_at_fermi_level_per_eV_per_atom": 0.77, "unenhanced_sommerfeld_coefficient_mJ_per_K2_per_mol_of_atoms": 1.83, "density_g_per_cm3": 7.02, "volume_Å3_per_atom": 19.04, "magnetic_order": "ferromagnetic", "kind_of_order_is_decided_in_this_method": true, "net_moment_μB_per_formula_unit": 2.47, "formation_energy_with_spin_orbit_eV_per_atom": -0.39, "band_gap_with_spin_orbit_eV": 0.0, "states_at_fermi_level_with_spin_orbit_per_eV_per_atom": 1.52, "dimensions_of_bonding": 3, "is_polar": false, "nearest_neighbours_Å": {"Fe–Al": 2.68, "Yb–Al": 3.14}, "neighbours": {"Yb": "9 Al (3 at 3.14 and 6 at 3.20 Å), 4 Yb (1 at 3.22 and 3 at 3.37 Å) and 3 Fe at 3.24 Å", "Fe": "6 Al at 2.68 Å and 6 Yb at 3.24 Å [icosahedron]", "Al": "2 Fe at 2.68 Å, 4 Al at 2.76 Å and 6 Yb (2 at 3.14 and 4 at 3.20 Å) [icosahedron]"}, "lowest_mixture_of_other_formulas": [{"formula": "YbAl2", "space_group": "Fd-3m", "share_of_atoms": 0.4, "formation_energy_eV_per_atom": -0.492, "structure_is_from": "the Materials Project"}, {"formula": "YbAl", "space_group": "Pbcm", "share_of_atoms": 0.4, "formation_energy_eV_per_atom": -0.389, "structure_is_by_analogy": true}, {"formula": "Fe5Al", "space_group": "C2/m", "share_of_atoms": 0.2, "formation_energy_eV_per_atom": -0.138, "structure_is_by_analogy": true}], "energy_above_that_mixture_meV_per_atom": 9}, "notes_on_the_results": {"notes": ["Another structure of this formula, one built by analogy with a form of Tm₂FeAl₃, in space group P6_3/mmc, lies 8 meV per atom below the crystal. That structure has a formation energy of −0.379 eV per atom and 19.0 Å³ per atom, and is listed with 12 atoms in its primitive cell. On its own mesh of k-points, that structure's gap is zero in r²SCAN.", "The relaxed crystal is itself among the listed phases, one built by analogy with a form of Lu₂FeAl₃.", "Spin–orbit coupling's change in the states at the Fermi level is so large that it may come from a sharp peak in the density of states, and is then unreliable."]}, "run_times": {"relaxation_and_ground_state": ["The learned potential PET-OMat, first guess at the structure, which DFT may not use (6 atoms): 10 s on 4 vCPUs (AMD EPYC).", "Our DFT code, r²SCAN single point, 9 runs: from 3 s (6 atoms, 7×7×7 k-mesh, light settings) to 11 s (6 atoms, 1,024 k-points, spin-polarised) on 4 vCPUs (AMD EPYC), summing to 56 s.", "Our DFT code, r²SCAN single point, 5 runs (spin-polarised): from 7 s (12 atoms, 200 k-points, light settings) to 34 s (24 atoms, 128 k-points, light settings) on 16 vCPUs, summing to 1.8 min.", "Our DFT code, r²SCAN relaxation, 3 runs (spin-polarised): from 5 s (6 atoms, 7×7×7 k-mesh, 6 steps) to 2.5 min (24 atoms, 256 k-points, 4 steps) on 16 vCPUs, summing to 2.7 min.", "Our DFT code, r²SCAN single point with band energies (6 atoms, 1,024 k-points, bands at 189 k-points, spin-polarised): 8 s on 16 vCPUs (AMD EPYC).", "Our DFT code, r²SCAN single point with density of states (6 atoms, 243 k-points, 1,944-point k-mesh for the density of states, spin-polarised): 11 s on 16 vCPUs (Intel Xeon).", "Our DFT code, r²SCAN+SOC single point with density of states (6 atoms, 243 k-points, 1,944-point k-mesh for the density of states): 66 s on 16 vCPUs (Intel Xeon).", "Together these used 1.7 vCPU-hours."]}}